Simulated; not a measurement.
{"formula": "CdGaSbSe", "space_group": "R3m", "property": "point defect", "of": {"defect": "Si on Ga's site"}, "method": {"name": "DD-RSH-CAM supercell at one k-point, with the atoms held where r²SCAN+rVV10 left them after a search in PBEsol, and corrected for its size", "program": "VASP 6.6.1, with our DFT code for the band gap and the permittivities, and pydefect 0.10.1 for the correction", "known_error": "Seventeen donors' levels were 0.19 eV from measured ones on average, but the six deeper than 0.1 eV were 0.4 off and the worst 1.7."}, "notes": ["Charges from +1 to −1 were calculated, in a supercell of 48 atoms whose images lie 11.4 Å apart. There, at one mean-value k-point, away from Γ, VASP relaxed twelve defect structures with PBEsol, and then, with r²SCAN+rVV10, the best at each charge that the defect held. A relaxation stops, often at its first step in the second functional, once it is predicted to gain under 4 meV more in the first or 8 meV in the second, and that gain is counted. One that runs out of steps may have up to 50 meV left. The size correction (after Kumagai and Oba) uses a static permittivity of 12.5 to 12.9 by axis.", "Only the nearest neighbours are listed, so longer bonds may be left out.", "A shallow level's depth isn't the hybrid's own, since the model takes its mass and permittivity from the study in r²SCAN.", "The remaining notes are on the crystal's structure and ground state.", "Without spin–orbit coupling, a narrow gap in r²SCAN+rVV10 of a compound of Sb, Te, Hg or Tl can be too wide as well as too narrow.", "With spin–orbit coupling a gap in r²SCAN+rVV10 is usually too narrow, so it needn't be nearer the real one than the gap without."], "values": {"host_band_gap_eV": 1.14, "stable_charges": [1, 0], "transition_levels": [{"charges": "+1/0", "above_valence_band_eV": 1.14, "below_conduction_band_eV": 0.0, "kind": "shallow donor"}]}, "structure": {"cell": {"a": 4.305, "c": 21.238}, "sites": [["Cd", "3a", 0, 0, 0], ["Ga", "3a", 0, 0, 0.4956], ["Sb", "3a", 0, 0, 0.8692], ["Se", "3a", 0, 0, 0.3799]], "relaxed_in": "r²SCAN+rVV10", "starting_structure": "a guess, made by putting other elements into a structure that a learned potential had relaxed, and scaling its cell"}, "ground_state": {"method": "r²SCAN+rVV10", "program": "our DFT code", "energy_above_hull_meV_per_atom": 13, "magnetic_order": "none"}, "notes_on_the_results": {"notes": ["VASP then ran DD-RSH-CAM on two of the defect's structures and on the perfect cell, with the atoms held. Those are the states that were stable in r²SCAN or might become so, and the hybrid hasn't tested any other charge. The valence-band top is the perfect cell's highest level, moved by r²SCAN's step from its k-point to the true top, and the gap of 1.1 eV is DD-RSH-CAM's by our DFT code. These values leave out spin–orbit coupling, which narrows the ground state's gap by 0.20 eV. DD-RSH-CAM's share of exact exchange falls from 100% at short range to 10% at long range, which is the inverse of the crystal's electronic permittivity, and is half way between at 0.4 Å.", "As the Fermi level rises through the gap, the defect's charge goes from +1 to 0. (+1/0) is shallow: no deeper state of its electron was found, and a hydrogen-like model with a calculated band mass of 0.088 free-electron masses binds it by under 0.01 eV. No negative state was found to be stable in the gap.", "Counting from the valence-band top, the study from r²SCAN+rVV10's energies, in HSE06's gap of 1.0 eV, has (+1/0) shallow, under 0.01 eV from the conduction-band bottom by a hydrogen-like model.", "At a charge of +1, it has 1 Se at 2.34 Å and 3 Sb at 2.60 Å, where Ga had 1 Se at 2.46 Å and 3 Sb at 2.63 Å."]}, "run_times": {"this_property": ["Our DFT code, r²SCAN DFPT permittivity and Born charges with their ground state (4 atoms, 392 k-points, further k-points of its own for the field's response): 45 s on 16 vCPUs (AMD EPYC).", "Our DFT code, RPA@r²SCAN dielectric matrix at one q-point with its ground state (4 atoms, 4 k-points, 1,020 empty bands, 150 eV screening cutoff): 5 s on 16 vCPUs (AMD EPYC).", "Our DFT code, DD-RSH-CAM single point (4 atoms, 196 k-points): 53 s on 16 vCPUs (AMD EPYC).", "Our DFT code, DD-RSH-CAM's screened stand-in single point with band energies (4 atoms, 196 k-points, bands at 3 k-points): 56 s on 16 vCPUs (AMD EPYC).", "Our DFT code, r²SCAN single point, 2 runs (4 atoms): 6 s (108 k-points) and 8 s (392 k-points) on 4 vCPUs (AMD EPYC).", "Our DFT code, r²SCAN single point with band energies, 4 runs (4 atoms, 196 k-points): from 7 s (bands at 21 k-points) to 24 s (bands at 150 k-points) on 4 vCPUs (AMD EPYC), summing to 47 s.", "Our DFT code, HSE06 single point with band energies (4 atoms, 196 k-points, bands at 3 k-points): 65 s on 16 vCPUs (AMD EPYC).", "Our DFT code, r²SCAN single point with band energies (4 atoms, 196 k-points, bands at 4 k-points): 8 s on 4 vCPUs (AMD EPYC).", "Our DFT code, r²SCAN DFPT Γ-point phonons, permittivity and Born charges with their ground state (4 atoms, 392 k-points, further k-points of its own for the field's response): 49 s on 16 vCPUs (AMD EPYC).", "pydefect, finite-size charge corrections, 12 runs: 2 to 3 s each on 4 vCPUs, summing to 27 s.", "Its runs, timed or not, include those on the perfect crystal, and the semilocal search for the defect's structures."]}}